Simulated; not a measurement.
{"formula": "Ta2Pd8Ga", "space_group": "Immm", "property": "plasma frequency and Fermi velocity", "method": {"name": "r²SCAN", "program": "The DFT code and BoltzTraP2 26.3.1", "known_error": "In our tests on 28 metals, its plasma frequencies missed the measured ones by 13% in the median and were mostly too high, most of all in the magnets Fe and FeSn, at 1.7 and 2.6 times the measured."}, "notes": ["BoltzTraP2 interpolated the bands from 503 irreducible k-points. The sums over the Fermi surface are at 300 K, without spin–orbit coupling. The plasma frequency is Drude's, unscreened. All electrons are taken to have one mean free path λ, which isn't calculated. Correlations that make electrons heavier are left out."], "structure": {"cell": {"a": 4.525, "b": 5.668, "c": 13.342}, "sites": [["Ta", "4i", 0, 0, 0.1884], ["Pd", "4g", 0, 0.2423, 0], ["Pd", "4j", 0.5, 0, 0.3166], ["Pd", "8l", 0, 0.2633, 0.3607], ["Ga", "2c", 0.5, 0.5, 0]], "relaxed_in": "r²SCAN", "starting_structure": "a calculated one from the Alexandria database"}, "values": {"plasma_frequency_eV": 3.14, "rms_fermi_velocity_1e5_m_per_s": 4.24, "resistivity_times_mean_free_path_1e-16_ohm_m2": 23.2, "lowest_plasma_frequency_eV": 1.85, "highest_plasma_frequency_eV": 3.62, "resistivity_times_mean_free_path_along_best_axis_1e-16_ohm_m2": 17.1, "resistivity_times_mean_free_path_along_worst_axis_1e-16_ohm_m2": 66.7}, "ground_state": {"method": "r²SCAN", "program": "dft", "energy_above_hull_meV_per_atom": 85, "magnetic_order": "none"}, "notes_on_the_results": {"notes": ["The plasma frequency is 3.62 eV along a, 3.60 along b and 1.85 along c, with a root mean square of 3.14. On their own k-mesh, these sums have 0.33 states per eV and atom at the Fermi level.", "The resistivity times λ is 17.1 × 10⁻¹⁶ Ω m² along a, 17.9 along b and 66.7 along c, with a harmonic mean of 23.2."]}, "run_times": {"this_property": ["r²SCAN single point with band energies, 5 runs (11 atoms, 240 k-points): from 12 s (bands at 79 k-points) to 42 s (bands at 503 k-points) on 16 vCPUs (Intel Xeon), summing to 2.3 min.", "BoltzTraP2, band interpolation and Boltzmann transport, 3 runs (11 atoms, 5 bands): from 4 s (79 irreducible k-points) to 5 s (503 irreducible k-points) on 4 vCPUs (AMD EPYC), summing to 13 s.", "Together these used 37 vCPU-minutes."]}}